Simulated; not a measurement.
{"material": "P6₃/mmc Ti₃Al(10-10) on I4₁/amd Sn(100)", "family": "joints between two conductors", "design": {"substrate": "Sn", "film": "Ti3Al", "fit": 1}, "method": "One abrupt interface between two stoichiometric slabs in vacuum, at 0 K, with the film strained to the substrate. Indices are on the axes of each space group's standard setting. Each crystal was relaxed beforehand in r²SCAN+rVV10 in VASP. The learned potential PET-MAD ranked its faces and endings, and with D3 chose the arrangement, and but for magnetic metals and some other magnets set the film's thinning and inner displacements and each slab's far face, which DFT holds as they are. r²SCAN+rVV10 in our DFT code (PAW, 480 eV, dipole correction) relaxed up to 6 Å on each side of the interface, and the same atoms of each slab alone, for up to three pairs of endings. The values are those of the pair with the highest work of separation less the cost of its two cuts, which is the potential's less what the bare slabs gain in DFT.", "check_against_measurements": {"summary": "The works were compared with published values for 30 pairs. The 6 pairs of solid elements, whose values rest on estimated surface energies, were 0.27 J/m² off (root mean square), but the 24 of a metal on a carbide, nitride or boride, mostly measured as liquid drops and then raised by 28% (the median by which the solid metals' calculated surface energies exceed their liquids' measured surface tensions), were 1.3 J/m² too high on average, and their differences hardly beat predicting none (1.15 against 1.26 J/m²). The work functions of 41 faces, nearly all of elements, were 0.31 eV off, and 0.11 eV too low on average. Works between other compounds, and the distance, are unchecked. About a fifth of the library was added after this comparison: most of its magnets, ordered alloys and semimetals, every crystal of over 24 atoms, and those with Pr, Nd or a noble gas.", "properties": {"work of separation": {"bar": "missed, with an error in a change of 1.18 J/m², against a bar of 0.45 and 1.44 for predicting no change", "least_change_taken_as_resolved": "1.45 J/m²"}, "contact potential": {"bar": "missed, with an error in a change of 0.41 eV, against a bar of 0.30 and 0.82 for predicting no change", "least_change_taken_as_resolved": "0.45 eV"}}}, "warnings": ["Nothing tests how far the two crystals would react in time, or whether this interface could be grown. Other faces, endings or oxygen contents can give very different values."], "substrate": {"formula": "Sn", "space_group": "I4_1/amd", "lattice_lengths_A": [5.836, 5.836, 3.185], "face": "(100)", "cells_in_the_ending": 1, "outer_planes_before_relaxing": "Sn₂, Sn₂ at 2.9 Å", "bare_work_function_eV": 4.1}, "film": {"formula": "Ti3Al", "space_group": "P6_3/mmc", "lattice_lengths_A": [5.74, 5.74, 4.624], "face": "(10-10)", "cells_in_the_ending": 1, "outer_planes_before_relaxing": "Ti₂, TiAl at 0.8 Å, TiAl at 2.5 Å", "on_the_relaxed_bare_face": "each element's outermost atom lies at a depth of 0.0 Å for Ti and 0.6 Å for Al", "note": "The lattice lengths are the unstrained crystal's, and the bare levels the strained film's.", "bare_work_function_eV": 3.59}, "fit": "2 cells of Ti₃Al(10-10) on 3 of Sn(100), with [1-210] along [010], in 55.8 Å² and 72 atoms; the film is strained by +3.3% and +1.7% in the plane and −1.6% along its normal", "values": {"work_of_separation_J_per_m2": 2.9, "shortest_distance_across_A": 2.65, "contact_potential_eV": -0.51}, "standard_errors": {}, "definitions": {"work_of_separation_J_per_m2": "The energy to part the interface into two relaxed slabs, with the film still strained.", "shortest_distance_across_A": "The shortest distance between an atom of the substrate and one of the film.", "contact_potential_eV": "The film's work function less the substrate's, on the bare faces that join."}, "search": ["the learned potential PET-MAD, with D3's dispersion, relaxed 32 placings of 2 pairs of endings, and has a work of separation of 3.00 J/m² for this one", "Sn ends, before relaxing and in one cell of its face, in Sn₂, Sn₂ at 2.9 Å", "Ti₃Al ends, before relaxing and in one cell of its face, in Ti₂, TiAl at 0.8 Å, TiAl at 2.5 Å"], "other_endings": ["in the same DFT with Ti₃Al ending in TiAl, Ti₂ at 0.8 Å, Ti₂ at 2.5 Å, which ranks 0.29 J/m² behind: contact potential +0.22 eV and work of separation 2.53 J/m², with a bare work function of 4.33 eV for Ti₃Al and Ti–Sn nearest across (its joined cell's furthest atom, of Sn, moved 0.62 Å)"], "bonding": "shortest distance across 2.65 Å (Al–Sn, the film's atom first); contacts within 1.17 times their covalent radii and 0.7 Å of both atoms' shortest: Al–Sn 1.8 per nm² at 2.65 Å, Ti–Sn 30.5 per nm² at 2.73–3.30 Å", "structure": {"cell_A": [[0.0, 5.836, 0.0], [-9.556, 0.0, 0.0], [0.0, 0.0, 38.4]], "symbols": "Sn Sn Sn Sn Sn Sn Sn Sn Sn Sn Sn Sn Sn Sn Sn Sn Sn Sn Sn Sn Sn Sn Sn Sn Ti Ti Al Ti Ti Al Ti Ti Ti Ti Al Ti Ti Al Ti Ti Ti Ti Al Ti Ti Al Ti Ti Ti Ti Al Ti Ti Al Ti Ti Ti Ti Al Ti Ti Al Ti Ti Ti Ti Al Ti Ti Al Ti Ti", "substrate_atoms": 24, "positions_from_the_learned_potential_A": [[-3.62, 2.92, 7.41], [-6.81, 0.0, 7.45], [-5.42, 5.84, 10.16], [-4.95, 2.92, 10.15], [-3.91, 2.91, 13.03], [-6.37, 0.0, 13.36], [-6.06, 5.83, 16.45], [-4.63, 2.92, 15.86], [-0.44, 2.92, 7.41], [-3.62, 0.0, 7.45], [-2.24, 5.84, 10.16], [-1.76, 2.92, 10.15], [-0.81, 2.92, 13.18], [-3.27, 5.83, 13.06], [-2.82, 0.01, 15.93], [-1.42, 2.94, 16.44], [-6.81, 2.92, 7.41], [-0.44, 0.0, 7.45], [-8.61, 5.84, 10.16], [-8.13, 2.92, 10.15], [-7.13, 2.92, 13.03], [-0.01, 5.83, 13.07], [-9.31, 0.01, 15.95], [-7.76, 2.92, 15.86], [-1.32, 4.31, 30.99], [-1.32, 1.53, 30.99], [-8.48, 0.0, 30.4], [-8.48, 2.92, 30.29], [-1.31, 5.84, 28.73], [-1.32, 2.92, 28.66], [-8.48, 4.34, 27.94], [-8.48, 1.5, 27.94], [-1.31, 1.5, 26.22], [-1.31, 4.33, 26.22], [-8.48, 2.92, 25.45], [-8.48, 5.84, 25.45], [-1.31, 2.92, 23.81], [-1.31, 5.84, 23.82], [-8.48, 1.42, 23.04], [-8.48, 4.42, 23.04], [-1.32, 4.43, 21.32], [-1.31, 1.4, 21.31], [-8.52, 5.83, 20.57], [-8.44, 2.92, 20.57], [-1.32, 5.83, 18.65], [-1.31, 2.91, 19.09], [-8.44, 4.38, 18.21], [-8.44, 1.46, 18.21], [-6.09, 4.31, 30.99], [-6.09, 1.53, 30.99], [-3.7, 0.0, 30.4], [-3.7, 2.92, 30.29], [-6.09, 5.84, 28.73], [-6.09, 2.92, 28.66], [-3.7, 4.34, 27.94], [-3.7, 1.5, 27.94], [-6.09, 1.5, 26.22], [-6.09, 4.33, 26.22], [-3.7, 2.92, 25.45], [-3.7, 5.84, 25.45], [-6.09, 2.92, 23.81], [-6.09, 5.84, 23.82], [-3.7, 1.42, 23.04], [-3.7, 4.42, 23.04], [-6.09, 4.41, 21.39], [-6.09, 1.42, 21.38], [-3.67, 5.84, 20.56], [-3.74, 2.92, 20.56], [-6.09, 0.0, 19.15], [-6.1, 2.92, 18.92], [-3.76, 4.38, 18.18], [-3.76, 1.46, 18.18]], "relaxed_positions_A": [[-3.62, 2.92, 7.41], [-6.81, 0.0, 7.45], [-5.42, 5.84, 10.16], [-4.95, 2.92, 10.15], [-3.84, 2.92, 13.01], [-6.38, 0.0, 13.36], [-6.04, 5.84, 16.4], [-4.68, 2.92, 15.79], [-0.44, 2.92, 7.41], [-3.62, 0.0, 7.45], [-2.24, 5.84, 10.16], [-1.76, 2.92, 10.15], [-0.78, 2.92, 13.26], [-3.33, 5.84, 13.06], [-2.76, 0.0, 15.9], [-1.45, 2.93, 16.38], [-6.81, 2.92, 7.41], [-0.44, 0.0, 7.45], [-8.61, 5.84, 10.16], [-8.13, 2.92, 10.15], [-7.06, 2.92, 12.98], [-0.03, 5.84, 13.07], [-9.3, 0.0, 15.92], [-7.81, 2.92, 15.76], [-1.31, 4.31, 30.98], [-1.31, 1.53, 30.98], [-8.47, 0.0, 30.38], [-8.47, 2.92, 30.28], [-1.3, 5.84, 28.71], [-1.31, 2.92, 28.64], [-8.47, 4.34, 27.92], [-8.47, 1.5, 27.92], [-1.3, 1.5, 26.21], [-1.3, 4.34, 26.21], [-8.47, 2.92, 25.43], [-8.47, 5.84, 25.43], [-1.3, 2.92, 23.8], [-1.3, 5.84, 23.8], [-8.47, 1.42, 23.02], [-8.47, 4.42, 23.02], [-1.31, 4.43, 21.28], [-1.31, 1.4, 21.28], [-8.51, 5.84, 20.53], [-8.44, 2.92, 20.54], [-1.32, 5.84, 18.6], [-1.3, 2.92, 19.03], [-8.4, 4.36, 18.16], [-8.4, 1.48, 18.16], [-6.09, 4.31, 30.98], [-6.08, 1.53, 30.98], [-3.7, 0.0, 30.38], [-3.69, 2.92, 30.28], [-6.08, 5.84, 28.71], [-6.09, 2.92, 28.64], [-3.69, 4.34, 27.92], [-3.7, 1.5, 27.92], [-6.08, 1.5, 26.21], [-6.08, 4.34, 26.21], [-3.69, 2.92, 25.43], [-3.69, 5.84, 25.43], [-6.08, 2.92, 23.8], [-6.08, 5.84, 23.8], [-3.69, 1.42, 23.02], [-3.69, 4.42, 23.02], [-6.08, 4.43, 21.38], [-6.08, 1.41, 21.38], [-3.66, 5.84, 20.52], [-3.73, 2.92, 20.52], [-6.09, 0.0, 19.13], [-6.09, 2.92, 18.92], [-3.77, 4.36, 18.13], [-3.77, 1.48, 18.13]], "largest_force_eV_per_A": 0.025}, "run_times": ["structure search with the learned potential PET-MAD and D3 (72 atoms): 165 s on 16 vCPUs (AMD EPYC).", "r²SCAN+rVV10 relaxation of a slab in our DFT code, 5 runs (24 to 72 atoms): 56 to 288 s each on 16 vCPUs (AMD EPYC, Intel Xeon).", "r²SCAN+rVV10 single point of a slab in our DFT code, 5 runs (24 to 72 atoms): 22 to 200 s each on 16 vCPUs (AMD EPYC, Intel Xeon)."]}